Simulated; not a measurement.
{"material": "A free film of monoclinic (P2₁/c) ZrO2 with (011) faces, 10 layers of cations thick, at its crystal's own lattice, bare", "series": ["A free film of monoclinic (P2₁/c) ZrO2 with (011) faces, at its crystal's own lattice, bare. What changes is the thickness.", "A free film of a compound in the phase monoclinic (P2₁/c) with (011) faces, 10 layers of cations thick, at its crystal's own lattice, bare. What changes is the compound.", "A free film of ZrO2 with faces that come from the fluorite cube's {110}, 10 layers of cations thick, at its crystal's own lattice, bare. What changes is the phase and its face."], "method": "Plane-wave PAW DFT in VASP 6.6.1, with static nuclei and a 600 eV cutoff, on a neutral periodic film of Zr20O40 with 14 Å of vacuum and a dipole correction. It was cut from the crystal's r²SCAN+rVV10 structure (indexed on a cell of 5.130, 5.234 and 5.291 Å at 90.0°, 99.1° and 90.0°), with a face of 5.130 × 7.442 Å at 83.5°. Energies are on a 3×1 k-mesh that is shifted off Γ. Levels are on a 2×2 one with Γ, which can miss a band's edge, and so are HSE06's energies, as differences from r²SCAN+rVV10's. One-shot HSE06 is HSE06's energy and levels on r²SCAN+rVV10's orbitals, without self-consistency. There is no vibrational energy, substrate or electrode. The learned potential PET-MAD, with an electrostatic term of ours, relaxed 237 arrangements of a face on 1 cut between the layers of cations, with the inside held, and then 10 whole films. It also relaxed 7 starts made from the forms that like films take at another thickness or strain, in a smaller cell or in a like compound. With steps from PET-MAD, r²SCAN+rVV10 relaxed 1 structure. No larger cell was searched, and no other phase unless this film or a like one fell into it. Every atom was free, with no symmetry. The other functionals' values are single points on that structure and on its crystal's. By our own marks, a film keeps its phase if at most a twentieth of its middle layers' bonds break, as few are new, and as vectors they lie within 0.42 Å of the crystal's on average. A bond that moves by over 1.2 Å counts as broken.", "known_errors": ["r²SCAN+rVV10's bare surface energies, as means over Wulff shapes, against 17 measured on oxides, nearly all by calorimetry on powders: 28% off on average (our mark is 25%), and 7 are too large in size; the changes between them are 79% off (mark 50%), and 37 of 49 go the right way. This missed our marks. The measurements disagree too: monoclinic ZrO2 has 3.45 J/m² by its heat of solution (Radha et al., 2009), and 1.93 by that of adsorbing water (Drazin and Castro, 2015).", "r²SCAN+rVV10's shifts of the outer atoms, against 18 from diffraction on TiO2, Al2O3, MgO and ZnO: 64% off on average (our mark is 40%), and 12 are too large in size; 16 of 18 have the right sign. This missed our marks.", "The crystals' ionisation energies in HSE06, one-shot or self-consistent, against 9 from photoemission on oxides and GaN: 7% off on average (our mark is 10%), and 3 are too large in size; the changes between them are 71% off (mark 50%), and 24 of 27 go the right way. This missed our marks.", "A search with twice the effort, from another seed, found a lower form, by over 0.02 J/m², in 0 of 40 bare films that keep their phase. The largest gain was 0.00 J/m², or 0% of their mean surface energy.", "The records give the forms so found, but a film with no such start may have missed as much.", "In PBEsol, Quantum ESPRESSO's energies for each area differ from VASP's by 1.1% on average, in 82 of our bare films.", "On average over the 319 of our bare ZrO2 films that had both, one-shot HSE06 differs from self-consistent HSE06 by 0.2% in the energy for each area, +0.05 eV (+0.6%) in the ionisation energy and +0.12 eV (+2.4%) in the gap."], "thickness_at_the_crystal's_density_nm": 1.85, "r²SCAN+rVV10_phase": "Of the 84 bonds that its middle has as cut, it has broken 0, and it has made 0 new. As vectors they lie 0.03 Å from the crystal's. The coordination there is 6.7. So it keeps its phase.", "energies": {"about": "The film's energy over that of its crystal, for the area of its two faces, so it's their mean.", "surface_energy_J_per_m2": {"r²SCAN+rVV10": 1.803, "r²SCAN": 1.589, "PBEsol": 1.491, "LDA": 1.691, "one-shot HSE06": 1.487, "spread_as_percent_of_the_main_value": 18}, "the_compound's_usual_phase": "monoclinic (P2₁/c)", "the_film's_energy_over_that_phase's_crystal_meV_per_cation": {"r²SCAN+rVV10": 426.9, "r²SCAN": 376.3, "PBEsol": 353.1, "LDA": 400.5, "one-shot HSE06": 352.1}}, "r²SCAN+rVV10_stress": {"about": "The film's stress beyond its crystal's, as the mean of its two faces. It's positive where a face would shrink, and x is along the cell's first axis.", "surface_stress_N_per_m": {"xx": -1.33, "yy": 2.06, "xy": 0.23}}, "levels_eV": {"the_top's_vacuum_over_the_bottom's": {"r²SCAN+rVV10": 0.0, "r²SCAN": 0.0, "PBEsol": 0.0, "LDA": 0.0}, "about_the_edges": "Against the vacuum beside each face. The film's own edges are its last filled and first empty levels, wherever in the film they lie. The crystal's edges are those of the bulk, placed by the mean potential at the middle layers' cations, so they leave out surface states and confinement.", "the_film's_own_edges": {"r²SCAN+rVV10": {"top": {"ionisation_energy": 6.29, "electron_affinity": 2.11}, "bottom": {"ionisation_energy": 6.29, "electron_affinity": 2.11}, "gap": 4.18}, "one-shot HSE06": {"top": {"ionisation_energy": 7.05, "electron_affinity": 1.68}, "bottom": {"ionisation_energy": 7.05, "electron_affinity": 1.68}, "gap": 5.37}}, "the_crystal's_edges": {"r²SCAN+rVV10": {"top": {"ionisation_energy": 6.28, "electron_affinity": 2.13}, "bottom": {"ionisation_energy": 6.28, "electron_affinity": 2.13}, "gap": 4.15}, "one-shot HSE06": {"top": {"ionisation_energy": 7.01, "electron_affinity": 1.7}, "bottom": {"ionisation_energy": 7.01, "electron_affinity": 1.7}, "gap": 5.31}}}, "r²SCAN+rVV10_structure": {"about": "Coordinations are Hoppe's effective ones, with their weighted bond lengths. An anion's charge is Bader's, with its hydrogens'. A face's anions are those down to 1.2 Å under its outer layer of cations.", "space_group_within_0.05_A": "P-1", "its_cut_leaves_two_like_faces": true, "the_crystal": {"coordination": 6.7, "bond_A": 2.143, "bader_charge_e": 2.67, "anions": ["4 O on 3 cations at 2.10 Å, -1.31 e", "4 O on 4 cations at 2.21 Å, -1.36 e"]}, "layers_of_cations_from_the_top": {"coordination": [5.2, 6.4, 6.8, 6.7, 6.8, 6.8, 6.7, 6.8, 6.4, 5.2], "bond_A": [2.078, 2.138, 2.141, 2.145, 2.144, 2.144, 2.145, 2.141, 2.138, 2.078], "bader_charge_e": [2.6, 2.66, 2.67, 2.67, 2.67, 2.67, 2.67, 2.67, 2.66, 2.6]}, "spacings_between_them_A": [1.287, 2.272, 1.507, 2.168, 1.534, 2.168, 1.507, 2.272, 1.287], "their_changes_from_the_crystal's_percent": [-17.1, 5.9, -2.9, 1.0, -1.2, 1.0, -2.9, 5.9, -17.1], "each_face's_anions_and_any_foreign_ones_inside": {"top": ["1 O on 2 cations at 1.98 Å, -1.21 e", "4 O on 3 cations at 2.14 Å, -1.33 e"], "bottom": ["1 O on 2 cations at 1.98 Å, -1.21 e", "4 O on 3 cations at 2.14 Å, -1.33 e"]}, "cell_A": [[5.13, 0.0, 0.0], [0.84, 7.395, 0.0], [0.0, 0.0, 31.1]], "fractional_positions": {"O": "0.1790 0.9969 0.7753; 0.7510 0.6318 0.7717; 0.6730 0.1539 0.7663; 0.1665 0.3601 0.7437; 0.3281 0.6712 0.7338; 0.8372 0.8719 0.7087; 0.7288 0.3879 0.7038; 0.3649 0.0146 0.6989; 0.2395 0.4991 0.6575; 0.8727 0.1295 0.6522; 0.7702 0.6467 0.6474; 0.2695 0.8462 0.6200; 0.4205 0.1665 0.6169; 0.9149 0.3685 0.5900; 0.8147 0.8867 0.5859; 0.4432 0.5099 0.5806; 0.3243 0.0019 0.5381; 0.9553 0.6265 0.5331; 0.8538 0.1450 0.5285; 0.3506 0.3459 0.5010; 0.5009 0.6666 0.4990; 0.9978 0.8675 0.4715; 0.8962 0.3860 0.4669; 0.5272 0.0106 0.4618; 0.4082 0.5024 0.4194; 0.0367 0.1258 0.4141; 0.9365 0.6439 0.4100; 0.4309 0.8459 0.3831; 0.5820 0.1663 0.3800; 0.0812 0.3657 0.3526; 0.9787 0.8829 0.3478; 0.6119 0.5135 0.3425; 0.4864 0.9977 0.3010; 0.1225 0.6244 0.2962; 0.0142 0.1405 0.2913; 0.5230 0.3412 0.2662; 0.6849 0.6522 0.2563; 0.1783 0.8584 0.2337; 0.1003 0.3805 0.2282; 0.6723 0.0156 0.2247", "Zr": "0.5301 0.4242 0.7584; 0.5217 0.8916 0.7561; 0.0072 0.1253 0.7233; 0.9981 0.5992 0.7084; 0.6047 0.9251 0.6481; 0.6050 0.3797 0.6375; 0.0815 0.6323 0.5993; 0.0857 0.0908 0.5894; 0.6830 0.4220 0.5294; 0.6878 0.8814 0.5199; 0.1637 0.1311 0.4801; 0.1686 0.5904 0.4706; 0.7657 0.9216 0.4105; 0.7699 0.3802 0.4007; 0.2464 0.6327 0.3625; 0.2468 0.0873 0.3518; 0.8533 0.4131 0.2916; 0.8440 0.8870 0.2767; 0.3295 0.1207 0.2439; 0.3213 0.5881 0.2416"}}, "run_times": ["a crystal's r²SCAN+rVV10 relaxation in VASP, with steps from PET-MAD (12 atoms): 274 s on 16 vCPUs (AMD EPYC).", "a search of the faces with the learned potential PET-MAD, 2 runs (60 atoms): 130 to 317 s each on 16 vCPUs (AMD EPYC).", "a film's r²SCAN+rVV10 relaxation in VASP, with steps from PET-MAD (60 atoms): 1,147 s on 16 vCPUs (AMD EPYC).", "relaxations with the learned potential PET-MAD, 2 runs (60 atoms): 42 to 48 s each on 8 vCPUs (AMD EPYC, Intel Xeon).", "a film's single points in VASP, in r²SCAN+rVV10, r²SCAN, PBEsol and the LDA, with Bader's charges by critic2 (60 atoms): 1,245 s on 16 vCPUs (AMD EPYC).", "a film's one-shot HSE06 single point in VASP, after one in r²SCAN+rVV10 (60 atoms): 959 s on 16 vCPUs (Intel Xeon).", "a crystal's single points in VASP, in r²SCAN+rVV10, r²SCAN, PBEsol and the LDA, with Bader's charges by critic2 (12 atoms): 224 s on 8 vCPUs (AMD EPYC).", "a crystal's one-shot HSE06 single point in VASP, after one in r²SCAN+rVV10, 2 runs (12 atoms): 176 to 197 s each on 8 vCPUs (AMD EPYC).", "a crystal's single points in VASP, in r²SCAN+rVV10, r²SCAN, PBEsol and the LDA, with Bader's charges by critic2 (12 atoms): 179 s on 16 vCPUs (AMD EPYC)."]}